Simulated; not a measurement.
{"formula": "BiTa3O9", "space_group": "P2_1/m", "property": "dielectric response", "method": {"name": "r²SCAN perturbation theory, at 0 K", "program": "dft", "known_error": "In our tests of r²SCAN on salts of Pb or Bi, without spin–orbit coupling, no electronic permittivity under 10 was compared with a measurement."}, "notes": ["The indices and the reflectance, at normal incidence, hold well below the gap and above the vibrations, and the polarisability is by Clausius and Mossotti's relation. A single permittivity is a mean over directions, and the single index and the reflectance follow from the mean electronic permittivity. The principal indices are listed lowest first, and the birefringence is their spread.", "Tensors have x along a and y in the plane of a and b, and a Born tensor is that of the atom at its site's listed position, with a row for each direction of the field. An element's sites are numbered in the structure's order.", "The listed frequencies are harmonic, at Γ and transverse, with each degenerate set given once, and a negative one is imaginary. Stability away from Γ wasn't calculated.", "The remaining notes are on the crystal's structure and ground state.", "With spin–orbit coupling a gap in r²SCAN is usually too narrow, so it needn't be nearer the real one than the gap without."], "values": {"static_permittivity": null, "electronic_permittivity": 5.51, "ionic_permittivity": null, "refractive_index": 2.35, "principal_refractive_indices": [2.249, 2.392, 2.398], "birefringence": 0.149, "reflectance_below_the_gap": 0.162, "electronic_polarisability_Å3_per_formula_unit": 24.0, "static_permittivity_tensor": null, "electronic_permittivity_tensor": [[5.69, 0, 0.14], [0, 5.75, 0], [0.14, 0, 5.09]], "born_charges_e": [{"site": "Bi", "mean": 5.19, "tensor": [[6.22, 0, 0.69], [0, 5.51, 0], [0.4, 0, 3.84]]}, {"site": "Ta1", "mean": 8.56, "tensor": [[7.55, -1.43, -0.79], [1.28, 9.34, 0.23], [1.35, 0.05, 8.79]]}, {"site": "Ta2", "mean": 6.97, "tensor": [[7.33, -0.24, 0.38], [-0.95, 7.27, -0.48], [-0.31, -0.18, 6.32]]}, {"site": "O1", "mean": -3.34, "tensor": [[-1.4, 0, 0.18], [0, -7.07, 0], [-0.12, 0, -1.55]]}, {"site": "O2", "mean": -3.13, "tensor": [[-2.2, 0, -0.83], [0, -5.33, 0], [-0.9, 0, -1.85]]}, {"site": "O3", "mean": -3.08, "tensor": [[-2.58, 0, 0.48], [0, -5.34, 0], [0.73, 0, -1.32]]}, {"site": "O4", "mean": -3.19, "tensor": [[-3.99, 0.41, 1.59], [0.6, -1.88, 0.55], [1.49, 0.56, -3.7]]}, {"site": "O5", "mean": -3.01, "tensor": [[-3.47, 0.4, 0.5], [0.25, -2.67, -0.48], [0.8, -0.39, -2.89]]}, {"site": "O6", "mean": -2.87, "tensor": [[-3.66, -0.13, -2.33], [0.04, -1.28, 0.15], [-2.7, 0.05, -3.69]]}], "infrared_active_frequencies_cm-1": [-64, -25, 49, 63, 86, 88, 114, 141, 149, 167, 168, 197, 197, 212, 224, 227, 244, 281, 291, 302, 311, 315, 339, 340, 356, 360, 366, 425, 446, 449, 457, 469, 535, 575, 591, 626, 678, 817, 871], "permittivity_that_each_adds": null, "other_optical_frequencies_cm-1": [58, 71, 73, 100, 135, 148, 167, 186, 189, 209, 241, 247, 267, 284, 296, 306, 318, 334, 352, 361, 374, 407, 411, 436, 439, 447, 474, 520, 573, 611, 619, 664, 697, 859, 940, 961], "highest_polar_longitudinal_frequency_cm-1": 934}, "structure": {"cell": {"a": 5.393, "b": 7.545, "c": 8.25, "beta": 92.55}, "sites": [["Bi", "2e", 0.0409, 0.25, 0.438], ["Ta", "2a", 0, 0, 0], ["Ta", "4f", 0.4729, 0.0062, 0.6995], ["O", "2e", 0.087, 0.25, 0.9838], ["O", "2e", 0.3518, 0.25, 0.6601], ["O", "2e", 0.435, 0.25, 0.3122], ["O", "4f", 0.1573, 0.5563, 0.789], ["O", "4f", 0.2664, 0.537, 0.4681], ["O", "4f", 0.3176, 0.55, 0.1228]], "relaxed_in": "r²SCAN", "starting_structure": "a calculated one from the Alexandria database"}, "ground_state": {"method": "r²SCAN", "program": "dft", "energy_above_hull_meV_per_atom": 11, "magnetic_order": "none"}, "notes_on_the_results": {"notes": ["The static permittivity is too unsure to count as a result. A vibration at Γ is imaginary, at 64i cm⁻¹, so in r²SCAN the crystal would distort, unless zero-point motion or heat holds it. The ions' response holds only at a minimum. Moving the atoms along the vibration at 64i cm⁻¹ would lower the space group to P2_1. From the electrons and the real vibrations alone, the static permittivity would be 70.0 along b, and from 44.7 to 185 in the plane of a and c, with a mean of 100.", "The lowest optical vibration's kinetic energy is 79% Ta and 19% O, and the highest one's 99% O.", "By site, the lowest vibration's kinetic energy is 64% Ta1 and 15% Ta2.", "The structure's symmetry forbids piezoelectricity.", "The remaining notes are on the crystal's structure and ground state.", "Without spin–orbit coupling, a wide gap in r²SCAN of an oxide of Bi is typically within about 10% of the measured edge of absorption."]}, "run_times": {"this_property": ["r²SCAN DFPT Γ-point phonons, permittivity and Born charges with their ground state (26 atoms, 24 k-points, further k-points of its own for the field's response): 83 s on 16 vCPUs (AMD EPYC)."]}}